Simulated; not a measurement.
{"formula": "Zr3SnO8", "space_group": "I-42m", "property": "vacancy", "of": {"defect": "O vacancy", "site": ["O", "8i", 0.2358, 0.2358, 0.4041], "charge": 0}, "method": {"name": "r²SCAN supercell, relaxed in a fixed cell", "program": "dft", "known_error": "In 25 pure metals the vacancy's energy was 0.3 eV from the measured one on average and up to 1.1 eV off, and O's in twelve oxides 0.8 eV and up to 1.9; no alloy or metallic compound was checked, and of magnetic compounds only two oxides, whose O vacancies were 0.3 and 0.9 eV too high."}, "notes": ["It is in a supercell of 96 atoms that repeats every 10.2 Å.", "In the compound the chemical potential of O is at most its element's, and wherever it is lower, the vacancy costs less by as much.", "Only the neutral defect was calculated, though in a crystal with a gap a charged one may cost less.", "An element's sites are numbered in the order in which the structure lists them.", "The values leave out spin–orbit coupling.", "The remaining notes are on the crystal's structure and ground state.", "The gap in r²SCAN is typically 20 to 30% too narrow, by our tests."], "caution": "Some of these results are doubtful; see the notes after them.", "values": {"formation_energy_with_its_atom_put_in_its_element_eV": 3.63, "the_same_with_no_atom_moved_eV": 5.11, "element_as": "O₂ molecules", "change_of_net_moment_muB": 0.0}, "structure": {"cell": {"a": 5.094, "c": 10.541}, "sites": [["Zr", "2a", 0, 0, 0], ["Zr", "4d", 0, 0.5, 0.25], ["Sn", "2b", 0, 0, 0.5], ["O", "8i", 0.2197, 0.2197, 0.1557], ["O", "8i", 0.2358, 0.2358, 0.4041]], "relaxed_in": "r²SCAN", "starting_structure": "a calculated one from the Alexandria database"}, "ground_state": {"method": "r²SCAN", "program": "dft", "energy_above_hull_meV_per_atom": 54, "magnetic_order": "none"}, "notes_on_the_results": {"notes": ["Another defect let the crystal relax to a form that is 2 meV per atom lower, so the crystal is unstable at 0 K.", "Of the sites that DFT relaxed, the cheapest is O2.", "Relaxing moves the nearest atoms: 1 Sn by 0.42 Å inwards; 1 Zr by 0.11 Å outwards. The distances that shorten by 0.4 Å or more, to under 3.6 Å, are 1 O–Sn from 2.60 to 2.18 Å and 1 O–Sn from 3.96 to 3.43 Å.", "The crystal's gap in r²SCAN is 4.46 eV, and the vacancy leaves 2.0 electrons in it, about 1.4 eV above the valence band.", "The vacancy is set against the supercell relaxed without it, which lies 0.05 eV under the undistorted crystal. A learned potential (PET-OMat) finds the crystal itself ready to distort, as DFT does, so DFT started from the undistorted crystal. Other minima weren't looked for, and one may be lower. Also relaxed: O1, 1.59 eV higher (its largest move is O's 0.67 Å, its shortest new contact is O–Sn at 2.12 Å and its highest filled level lies about 1.9 eV above the valence band)."]}, "run_times": {"this_property": ["The learned potential PET-OMat, relaxations of a supercell with a vacancy (95 atoms, 2 defect positions): 2.0 min on 16 vCPUs (AMD EPYC).", "r²SCAN relaxation in a fixed cell, 3 runs (9 k-points): from 83 s (95 atoms, 9 steps) to 86 s (96 atoms, 6 steps) on 16 vCPUs (Intel Xeon), summing to 4.2 min.", "r²SCAN single point, 7 runs: from 19 s (95 atoms, 16 k-points) to 99 s (95 atoms, 9 k-points, spin-polarised) on 16 vCPUs, summing to 7.1 min.", "r²SCAN single point, 2 runs (12 atoms): 7 s (72 k-points) and 9 s (128 k-points) on 4 vCPUs (Intel Xeon).", "Together these used 3.6 vCPU-hours.", "Its runs, timed or not, include those on the perfect crystal, but not any shared ones behind its element's energy."]}}